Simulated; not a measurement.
{"film": "amorphous In–Ga oxide (In:Ga = 1:5)", "defect": "one H in an oxygen vacancy", "method": "Plane-wave PAW DFT in VASP 6.6.1, with the potentials In_d, Ga_d_GW, Zn, O and H, at 450 eV, in a periodic amorphous cell of about 72 metal atoms, made self-consistent at the one k-point (¼, ¼, ¼). Each run begins with a rough one in PBEsol, which in a charged cell gives a BRMIX warning, as it starts from neutral atoms. Every run is a single point at a structure that r²SCAN relaxed in our DFT code, in a cell that a learned potential had quenched. A defect's structure is a minimum from a search about one site. It needn't be the lowest there, nor its charge the stable one. The cell has one defect for about 100 O, and a uniform background cancels any charge. Its O are matched to the perfect film's by the least movement, which also names any vacant site, and a distance from the defect is from the nearest of that site and its H. r²SCAN and LAK are meta-GGAs, and HSE06 is a screened hybrid. A quadrupole coupling, as NMR sees it, is C_Q = eQV_zz/h, where V_zz is the largest principal value in size of the electric field gradient at the nucleus, with the atoms at rest and no spin. η is that tensor's asymmetry, from 0 to 1, and near 1 the sign of C_Q means little. Q is 2.85783 for ²H, −25.58 for ¹⁷O, 772 for ¹¹⁵In, 107 for ⁷¹Ga and 122 for ⁶⁷Zn, in mb (Pyykkö, Mol. Phys. 116, 1328, 2018), the last good to 8%. The cores are frozen, so their polarisation is left out. The atoms described are any H, any hydroxyl's O, the nearest metal to any H on metal and, where electrons are trapped, the nearby metal or pair of metals whose spheres gain most s electrons in r²SCAN. Beside an H, those must also match the metals that hold the electrons in our DFT code. If that leaves no O or no metal, the most changed one is added, which is that within 4 Å whose 1s level the defect moves most, up or down. In, Ga and Zn count as bonded to O within 2.65, 2.35 and 2.5 Å, and to H within 2.45, 2.2 and 2.25, and H to O within 1.3.", "film's_making": "The film is modelled by 8 cubic, periodic and stoichiometric cells of 180 atoms, with no surface and no hydrogen of their own. A learned potential cooled each from a melt, at 10 K/ps from 1,900 to 700 K, at no pressure. r²SCAN relaxed the cells to zero pressure, though a cube keeps a shear stress of about 1 GPa, and aged them: it put a vacancy (neutral, and +2) or a proton at each O, or a hydride beside each metal atom, relaxed, undid that and relaxed again, and kept any form that was over 0.04 eV lower with no O–O or metal–metal bond. A wider search can still find lower ones. A sputtered or ALD film isn't made so, and its structure may differ.", "known_errors": "Against PySCF's r²SCAN with all electrons in 11 small molecules, the gradients at In, Ga and Zn were on average 10 to 12% too small with the usual potentials, and 2 to 4% with semicore ones, which free the next s and p shells. With either they were about 4% too small at O, and 3% too large at H. In four cells of amorphous InGaZnO₄, semicore potentials raised In's by 10%, Ga's by 9% and Zn's by 4%. No value here is corrected for that. In five defects' cells with the usual potentials, a cutoff of 600 eV or four k-points moved an element's in r²SCAN by under 1% on average. No larger cell was tried, and no second code has repeated a film.", "lab_check": "Against seven measured couplings of Zn, Ga and O in crystalline oxides and hydroxides, r²SCAN's median miss was 20%, which misses our bar of 15%, LAK's 20% and HSE06's 18%. r²SCAN's were 20 to 26% too small at three Ga, 43% at the one Zn, and up to 17% too large at three O. With semicore potentials, which we tried afterwards, its median miss was 18%. We found none at In or H, or in a film.", "series": "Quadrupole couplings: single H atoms in oxygen vacancies in amorphous In–Ga oxide (In:Ga = 1:5)", "cell": {"name": "cell 6, site 101, from a later search", "atoms_with_no_defect": "In12 Ga60 O108", "side_Å": 13.13, "film's_density_g/cm³": 5.5}, "charge": "−1", "hydrogen_is": "H on metal", "metals_about_the_vacant_site_in_the_perfect_film": "InGa2", "atoms_within_4_Å_of_the_defect_or_described_below,_by_their_numbers_in_this_cell,_xyz_in_Å": "the vacant site: 0.37 -0.13 -0.79; H 179: 0.00 0.00 0.00; Ga 34: 0.77 0.43 1.23; Ga 24: 0.68 -1.78 -1.49; In 9: 0.76 0.47 -2.75; O 75: -2.25 1.29 -0.46; O 132: 0.89 -2.57 0.19; O 121: 0.01 1.65 2.30; O 136: 2.43 1.38 0.64; O 86: 1.54 -0.89 2.28; O 142: -0.93 -2.64 -1.78; O 130: -1.50 -1.69 2.01; O 91: 1.27 2.75 -1.91; O 145: -0.84 1.81 -3.10; O 108: 2.18 -2.27 -2.46; Ga 22: -0.51 -3.04 1.23; Ga 71: -2.38 1.18 -2.34; Ga 58: 2.10 2.94 -0.27; Ga 41: -2.61 -1.89 -1.78; O 144: -2.42 -0.57 -3.07; O 162: 0.24 -1.08 -4.35; O 73: -3.46 -1.24 -0.35; O 128: 3.67 -1.71 0.25; Ga 67: -3.76 0.54 0.47; Ga 37: 0.01 3.40 2.07; O 87: 2.44 0.71 -4.10", "about_this_form": ["A wider search in r²SCAN has since found a lower form at this site and charge.", "Its H is bonded as at charge +1, and metals nearby trap the two further electrons. Except in Ga-rich films with no In, such forms nearly always lie over their site's form at +1 in HSE06, even with the Fermi level at the conduction edge."], "nuclei": [{"nucleus": "²H of atom 179", "is": "an H on metal", "neighbours_(and_how_many_O_each_metal_has)": "Ga at 1.52 Å (3 O); nearest O at 2.63 and 2.72 Å", "C_Q_MHz": {"r²SCAN": 0.088, "LAK": 0.092, "HSE06": 0.089}, "η": {"r²SCAN": 0.04, "LAK": 0.05, "HSE06": 0.05}}, {"nucleus": "¹⁷O of atom 108", "is": "the most changed O within 4 Å", "neighbours_(and_how_many_O_each_metal_has)": "Ga at 1.80 Å (4 O), Ga at 1.84 Å (3 O)", "from_the_defect_Å": 3.26, "in_the_perfect_film": "Ga at 1.83 Å (4 O), Ga at 1.84 Å (4 O), In at 2.43 Å (6 O)", "moved_from_there_Å": 0.76, "in_the_perfect_film_in_r²SCAN": {"C_Q_MHz": 4.48, "η": 0.61}, "C_Q_MHz": {"r²SCAN": 4.27, "LAK": 3.99, "HSE06": 4.5}, "η": {"r²SCAN": 0.71, "LAK": 0.73, "HSE06": 0.72}}, {"nucleus": "⁷¹Ga of atom 34", "is": "the nearest metal to an H on metal", "neighbours": "O at 1.79, 1.85 and 2.00 Å; H at 1.52 Å; nearest metal Ga at 3.18 Å", "from_the_defect_Å": 1.52, "in_the_perfect_film": "O at 1.78, 1.85, 1.87 and 1.95 Å; nearest metal Ga at 3.17 Å", "moved_from_there_Å": 0.37, "in_the_perfect_film_in_r²SCAN": {"C_Q_MHz": 21.2, "η": 0.82}, "C_Q_MHz": {"r²SCAN": 37.9, "LAK": 38.0, "HSE06": 38.9}, "η": {"r²SCAN": 0.85, "LAK": 0.85, "HSE06": 0.86}}, {"nucleus": "¹¹⁵In of atom 9", "is": "a metal with a share of the trapped electrons", "neighbours": "O at 2.12, 2.17, 2.29 and 2.48 Å; nearest metal Ga at 2.58 Å", "from_the_defect_Å": 2.09, "in_the_perfect_film": "O at 2.11, 2.12, 2.18, 2.22, 2.23 and 2.43 Å; nearest metal Ga at 2.94 Å", "moved_from_there_Å": 0.2, "s_electrons_gained_in_r²SCAN": 0.23, "in_the_perfect_film_in_r²SCAN": {"C_Q_MHz": -155, "η": 0.29}, "C_Q_MHz": {"r²SCAN": -296, "LAK": -310, "HSE06": -320}, "η": {"r²SCAN": 0.96, "LAK": 0.9, "HSE06": 0.92}}, {"nucleus": "⁷¹Ga of atom 24", "is": "a metal with a share of the trapped electrons", "neighbours": "O at 1.84, 1.86 and 1.87 Å; nearest metal In at 2.58 Å", "from_the_defect_Å": 1.82, "in_the_perfect_film": "O at 1.81, 1.81, 1.84 and 1.86 Å; nearest metal In at 2.94 Å", "moved_from_there_Å": 0.31, "s_electrons_gained_in_r²SCAN": 0.05, "in_the_perfect_film_in_r²SCAN": {"C_Q_MHz": -16.9, "η": 0.5}, "C_Q_MHz": {"r²SCAN": 20.2, "LAK": 20.5, "HSE06": 20.7}, "η": {"r²SCAN": 0.7, "LAK": 0.65, "HSE06": 0.67}}], "other_atoms_within_4_Å": {"columns": "the atom (and its neighbours), its distance from the defect in Å, C_Q in MHz in the perfect film in r²SCAN, the same here in r²SCAN, LAK and HSE06, and η here in r²SCAN", "rows": ["O 75 (Ga3) 2.63 4.82 4.42 4.21 4.51 0.03", "O 132 (InGa2) 2.68 4.32 4.93 4.59 5.16 0.77", "O 121 (Ga2) 2.83 -5.76 -4.98 -4.58 -5.22 0.74", "O 136 (Ga3) 2.87 5.46 5.59 5.24 5.72 0.30", "O 86 (In2Ga) 2.89 4.80 4.37 4.00 4.63 0.43", "O 142 (Ga3) 3.00 4.44 4.54 4.30 4.64 0.49", "O 130 (InGa2) 3.03 4.28 4.41 4.13 4.53 0.84", "O 91 (In2Ga2, was InGa2) 3.22 5.20 -3.76 -3.60 -3.83 0.34", "O 145 (InGa2) 3.25 4.64 4.53 4.24 4.73 0.25", "Ga 22 (4 O) 3.32 -15.5 -17.2 -17.1 -18.0 0.70", "Ga 71 (4 O) 3.41 -19.9 -21.6 -21.5 -22.5 0.20", "Ga 58 (4 O) 3.56 22.5 18.7 18.6 19.3 0.77", "Ga 41 (4 O) 3.60 24.7 22.9 23.1 23.8 0.77", "O 144 (Ga3) 3.63 5.48 5.41 5.17 5.56 0.44", "O 162 (In2Ga) 3.68 6.09 5.53 5.17 5.74 0.72", "O 73 (InGa2) 3.69 4.76 4.75 4.37 4.98 0.49", "O 128 (InGa2) 3.80 5.45 5.33 4.99 5.53 0.45", "Ga 67 (5 O) 3.82 -11.4 -12.3 -12.3 -12.8 0.22", "Ga 37 (4 O) 3.98 -17.2 17.8 17.7 18.5 0.93", "O 87 (InGa2) 3.99 5.49 5.41 5.11 5.57 0.48"]}, "run_times": ["r²SCAN ground state, with core levels and field gradients, in VASP, 2 runs (180 atoms): 748 to 768 s each on 16 vCPUs (Intel Xeon).", "LAK ground state, with core levels and field gradients, in VASP (180 atoms): 941 s on 16 vCPUs (AMD EPYC).", "HSE06 ground state, with core levels and field gradients, in VASP (180 atoms): 2,886 s on 16 vCPUs (Intel Xeon)."]}